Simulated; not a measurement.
{"property": "formation energy and charge levels of a defect in a 2D semiconductor or insulator", "host": "monolayer MoS₂ (2H) under 4% biaxial tension", "formula": "MoS2", "defect": "Te on a site of S", "symbol": "Te_S", "series": ["Atoms on a site of S, in monolayer MoS₂ under 4% biaxial tension, with what is put in changing", "Te_S in monolayer MoS₂, with the biaxial strain changing"], "method": "Plane-wave PAW DFT in our DFT code, on a free-standing monolayer that repeats only in its plane, with no symmetry and no vibrations. r²SCAN+rVV10 made 56 rough relaxations in a cell of 48 sites at one k-point, from different sites, remade bonds, random moves and net spins, and from the lowest neutral shapes among 120 relaxations in a learned potential. The search had no starts from the learned potential PET-MAD. In 3,051 other cases its starts gave a neutral form over 0.1 eV (4% of a typical gap) below the other first starts' in 1.0%, and such a form of another defect in 2.4%. That test covered only neutral states. r²SCAN+rVV10 relaxed the lowest few at each charge in the main cell of 108 sites at Γ, and HSE06, which has no dispersion here, relaxed the lowest few of those, and each charge's shape at the next. r²SCAN+rVV10 also tried HSE06's lowest. rev-vdW-DF2 relaxed only r²SCAN+rVV10's lowest, or failing that HSE06's. Each of these three functionals has its own lattice, which is strained and held. Forces were brought under 0.025 eV/Å. The charges from −2 to +2 were tried. The screened hybrid is a single point on HSE06's structure. It is r²SCAN with a share of exact exchange that follows the sheet's calculated screening, from 5% at short range to 100% at long range. Spin–orbit coupling is only in the values that name it, which are single points with any moment along the normal. Each listed charge's lowest state in the main cell was tested by our DFT code's search for lower electronic states. A charged cell is corrected to a lone defect by our own form of the dielectric-slab correction (after Komsa and others, Phys. Rev. X 4, 031044), with r²SCAN+rVV10's static polarisabilities and the far atoms' potentials.", "lab_check_and_known_error": "This kind missed its lab check for levels, sites and ionisation energies, and passed it for the type of doping. The levels were measured by tunnelling in Mo and W dichalcogenides on substrates, while these sheets are free, and are themselves uncertain by 0.1 to 0.35 eV. With spin–orbit shifts added, HSE06's one-electron levels missed 21 measured depths by 0.30 eV on average (14% of the gap, against a mark of 10%), mostly by being shallower, and ordered 87% of clearly different pairs rightly. Its charge transition levels missed 12 by 0.29 eV (15%), the screened hybrid's by 0.27 (14%), and both ordered only 55% rightly. HSE06 had the measured type of doping in 24 of 26 cases, and the site, shape or spin in 10 of 14, some of them measured on thicker crystals, and two hosts' ionisation energies missed by 3% on average. Before doubtful measurements were set aside those were 25 of 29, 10 of 15 and, for three hosts, 6%. No formation energy was checked against a measurement. In r²SCAN+rVV10, and mostly in Mo and W dichalcogenides, a cell about twice as large moved formation energies and levels by 0.02 eV on average (under 1% of the mean energy or gap), though a shallow carrier's can move by 0.2. In that functional VASP repeated 49 formation energies to 0.02 eV on average (0.7% of their mean size), and 99 levels to under 0.01 eV (0.3% of the gap). In 59 cases from across this kind, a search with three times the starts found an HSE06 state that was over 0.1 eV lower (4% of a typical gap) at 10 of 195 charges, by up to 0.85 eV, though at none in a Mo or W dichalcogenide.", "definitions": "A defect counts as named while its guests stay near their sites and no other atom leaves its own by most of a bond. Other defects of the same atoms, such as swaps, weren't searched in full. Charge transition levels are thermodynamic, between the lowest shapes and spins found at each charge, and include the weakly screened energy of charging a sheet in vacuum. Of the band gaps, only the screened hybrid's and G₀W₀'s have that energy too, so a level just beyond another method's edge (a negative depth) can be inside a free sheet's gap. The screened hybrid's depths can be a few tenths of an eV too large, as its gap is mostly wider than G₀W₀'s and lacks spin–orbit coupling. A substrate or a dielectric would narrow the gap, and make donors and acceptors shallower. A carrier spreads over the cell if its mean weight on the outer half of the atoms is over 60% of that on all. A charge that is only such a carrier isn't counted, and a method that doesn't hold a charge has no value for its levels. A defect that is positive at mid-gap acts as a donor, and one that is negative as an acceptor, while a neutral one may still be a deep trap. There two charges are given where a level lies within 0.1 eV, and a neutral defect's spread carrier counts as given up. The screening length is 2π times the in-plane polarisability. One-electron levels are Kohn–Sham eigenvalues above that method's valence band, aligned by the far atoms with no charge correction. They're among the ten bands on either side of the last filled one, less those that spread over the cell. Without spin or spin–orbit coupling each holds two electrons. HSE06's solid reservoirs have r²SCAN+rVV10's cells, which are scaled to its own minimum unless they hold layers, chains or molecules. In a limit that is rich in one of the host's elements, the monolayer sets the other's, and no further compound is considered. A method in which the monolayer is unstable against its elements has no such limits. Heights count from the bent sheet, and nearest atoms are in Å from the defect's middle, with z along the normal. Moments are Hirshfeld's. A small v is a vacancy.", "notes": ["At the charge +2, r²SCAN+rVV10 didn't hold a further hole at the defect.", "At the charge +1, r²SCAN+rVV10 didn't hold a further hole at the defect.", "At the charge -1, r²SCAN+rVV10 didn't hold a further electron at the defect.", "At the charge -2, r²SCAN+rVV10 didn't hold a further electron at the defect."], "host_values": {"lattice_constants_Å": {"HSE06": [3.276], "r²SCAN+rVV10": [3.299], "rev-vdW-DF2": [3.297]}, "bonds_in_HSE06_Å": {"Mo–S": [2.42]}, "band_gap_eV": {"HSE06": 1.29, "screened hybrid": 1.76, "r²SCAN+rVV10": 0.88, "rev-vdW-DF2": 0.9, "r²SCAN+rVV10 with spin–orbit coupling": 0.88}, "valence_band_from_the_vacuum_eV": {"HSE06": -6.16, "screened hybrid": -6.36, "r²SCAN+rVV10": -5.9, "rev-vdW-DF2": -5.94, "r²SCAN+rVV10 with spin–orbit coupling": -5.9}, "static_screening_length_in_r²SCAN+rVV10_Å": 46.4, "formation_energy_eV_per_formula_unit": {"HSE06": -2.77, "r²SCAN+rVV10": -2.63, "rev-vdW-DF2": -2.54}}, "formation_energy_when_neutral_eV": {"from solid Te (P3_121) and α-S": {"HSE06": 0.68, "r²SCAN+rVV10": 0.78, "rev-vdW-DF2": 0.8}, "on the two limits": "They are lower bounds, since a guest's own compounds with the host's elements may form first, which can raise them by several eV.", "Mo-rich, with Te from solid Te (P3_121)": {"HSE06": -0.7, "r²SCAN+rVV10": -0.54, "rev-vdW-DF2": -0.47}, "S-rich, with Te from solid Te (P3_121)": {"HSE06": 0.68, "r²SCAN+rVV10": 0.78, "rev-vdW-DF2": 0.8}}, "charge_with_the_Fermi_level_at_mid_gap": {"HSE06": "0", "screened hybrid": "0", "r²SCAN+rVV10": "0", "rev-vdW-DF2": "0"}, "charges_stable_within_the_gap": {"HSE06": [0], "screened hybrid": [0]}, "charge_transition_levels": [], "agreement_of_the_methods": "HSE06, r²SCAN+rVV10 and rev-vdW-DF2 agree on the sign of the formation energy from the elements, and span 0.12 eV, or 15% of the largest. HSE06, screened hybrid, r²SCAN+rVV10 and rev-vdW-DF2 agree on its charge at mid-gap.", "states": [{"charge": 0, "method": "HSE06", "net_spin_μB": 0, "structure": "One Te lies 0.40 Å outwards from a site of S, with 3 Mo at 2.71 Å.", "Bader_charges_e": ["Te -0.14"], "one_electron_levels_in_the_gap_eV": {"HSE06": [], "r²SCAN+rVV10 with spin–orbit coupling": []}, "nearest_atoms": ["Te 0.00 0.00 1.95", "Mo -1.69 0.98 0.07", "Mo 0.00 -1.95 0.07", "Mo 1.69 0.98 0.07", "S 0.00 0.00 -1.36", "S -1.67 2.89 1.55", "S 1.67 2.89 1.55", "S -3.33 0.00 1.55", "S 1.67 -2.88 1.54", "S 3.33 0.00 1.54", "S -1.67 -2.88 1.55"]}], "run_times": ["r²SCAN+rVV10 single point in our DFT code (48 atoms): 20 s on 4 vCPUs (AMD EPYC).", "r²SCAN+rVV10 rough relaxations of the search, up to eight in turn, in our DFT code, 14 runs (48 atoms): 33 to 1,171 s each on 4 vCPUs (AMD EPYC 9755).", "relaxations with a learned potential, and not DFT (48 atoms): 6 s on one shared H100.", "r²SCAN+rVV10 single point in our DFT code, 3 runs (108 atoms): 23 to 78 s each on 16 vCPUs (AMD EPYC, AMD EPYC 9755).", "r²SCAN+rVV10 relaxation in our DFT code, 7 runs (108 atoms): 73 to 294 s each on 16 vCPUs (AMD EPYC 9755, Intel Xeon 6975P-C).", "HSE06 single point in our DFT code (108 atoms): 11 s on one H200.", "HSE06 relaxation in our DFT code (108 atoms): 11 s on one H100.", "HSE06 search for a lower electronic state in our DFT code (108 atoms): 40 s on one H100.", "r²SCAN+rVV10 search for a lower electronic state in our DFT code (108 atoms): 504 s on 16 vCPUs (AMD EPYC 9755).", "screened hybrid single point in our DFT code (108 atoms): 22 s on one H200.", "screened hybrid single point with a search for a lower electronic state in our DFT code (108 atoms): 34 s on one H100.", "rev-vdW-DF2 single point in our DFT code (108 atoms): 31 s on 16 vCPUs (AMD EPYC).", "rev-vdW-DF2 relaxation with a search for a lower electronic state in our DFT code (108 atoms): 67 s on 16 vCPUs (AMD EPYC 9755).", "r²SCAN+rVV10 spin–orbit single point in our DFT code (108 atoms): 16 s on one H200.", "r²SCAN+rVV10 spin–orbit single point with a search for a lower electronic state in our DFT code (108 atoms): 16 s on one H100."]}